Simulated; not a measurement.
{"formula": "Rb2Zn(H2P2O7)2·2H2O", "space_group": "P-1", "property": "spin–orbit splittings at the band edges", "method": {"name": "r²SCAN with spin–orbit coupling", "program": "dft", "known_error": "In our tests on 11 semiconductors with no atom heavier than tellurium, r²SCAN's split-off energies were typically 5% under the measured ones (in Carrier and Wei, arXiv:cond-mat/0403409), while its gaps are usually too narrow, and its spin splittings have had only one test against measurement (Sakano et al., arXiv:1205.3005)."}, "notes": ["The bands, and so the gap, were made self-consistent with spin–orbit coupling, with no atom moved.", "The crystal has an inversion, which with time reversal keeps every level twofold, so no band's spins are split.", "Coordinates of k are in the reciprocal axes of the conventional cell.", "The remaining notes are on the crystal's structure and ground state.", "The gap in r²SCAN is typically 20 to 30% too narrow, by our tests."], "structure": {"cell": {"a": 6.93, "b": 7.382, "c": 7.735, "alpha": 81.46, "beta": 70.85, "gamma": 85.33}, "sites": [["Rb", "2i", 0.4023, 0.7777, 0.2084], ["Zn", "1a", 0, 0, 0], ["H", "2i", 0.1163, 0.3208, 0.7902], ["H", "2i", 0.1208, 0.1861, 0.6478], ["H", "2i", 0.2369, 0.4639, 0.0424], ["H", "2i", 0.4239, 0.2338, 0.4176], ["P", "2i", 0.1551, 0.2324, 0.2576], ["P", "2i", 0.2616, 0.6951, 0.7457], ["O", "2i", 0.0537, 0.2125, 0.7747], ["O", "2i", 0.0864, 0.7339, 0.6475], ["O", "2i", 0.1908, 0.1147, 0.1064], ["O", "2i", 0.2345, 0.1562, 0.4134], ["O", "2i", 0.2462, 0.4255, 0.1724], ["O", "2i", 0.2373, 0.5015, 0.8444], ["O", "2i", 0.2537, 0.8418, 0.8633], ["O", "2i", 0.4533, 0.7084, 0.5691]], "relaxed_in": "r²SCAN", "starting_structure": "a calculated one from the Materials Project"}, "values": {"r²SCAN_gap_without_the_coupling_eV": 5.83, "r²SCAN_gap_with_the_coupling_eV": 5.83, "valence_top_at": "zone-boundary point k = (0.5, 0, 0)", "conduction_bottom_at": "Γ", "valence_spin_splitting_meV": 0, "valence_spin_splitting_coefficient_α_eV_Å": 0, "conduction_spin_splitting_meV": 0, "conduction_spin_splitting_coefficient_α_eV_Å": 0}, "ground_state": {"method": "r²SCAN", "program": "dft", "energy_above_hull_meV_per_atom": 0, "magnetic_order": "none"}, "notes_on_the_results": {"notes": ["Without the coupling, neither edge is a threefold level that lies clear of the other bands, so no split-off energy is given."]}, "run_times": {"this_property": ["r²SCAN+SOC single point with band energies (31 atoms, 36 k-points, with a search for the band edges over many further k-points): 28 s on 16 vCPUs (AMD EPYC)."]}}